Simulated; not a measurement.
{"formula": "Zr4Zn2In5", "space_group": "P2/m", "property": "Bader charges", "method": {"name": "r²SCAN, with Bader's analysis of the density", "program": "our DFT code", "known_error": "In our tests on over 100 crystals, our DFT code's and VASP's mean charges of an element differed by 0.01 e in the median, and by about 0.3 e at most, in perchlorates, where our DFT code's match a calculation with all the electrons."}, "notes": ["Sites are numbered by element in the order of the structure's list, and are given only where an element's atoms differ by 0.05 e or more.", "A Bader charge is not an oxidation state: in a salt it's usually smaller, and in an alloy it also counts how the atoms share the space.", "Our own script averages the atoms' charges, and gives any maximum of the density on a bond between two like atoms of a non-metal or metalloid to those atoms.", "Electrons between the atoms, as in an electride, count as an atom's unless the density has a maximum there."], "structure": {"cell": {"a": 7.482, "b": 3.221, "c": 9.551, "beta": 94.85}, "sites": [["Zr", "2m", 0.2461, 0, 0.557], ["Zr", "2m", 0.3322, 0, 0.1271], ["Zn", "2n", 0.4377, 0.5, 0.3709], ["In", "1b", 0, 0.5, 0], ["In", "2n", 0.0615, 0.5, 0.3099], ["In", "2n", 0.3197, 0.5, 0.8397]], "relaxed_in": "r²SCAN", "starting_structure": "a calculated one, made by putting other elements into a structure from the Materials Project or the Crystallography Open Database and relaxing it with the learned potential PET-OMat"}, "values": {"mean_charges_e": {"Zr": 1.11, "Zn": -0.77, "In": -0.58}, "charges_of_unlike_sites_e": {"Zr1": 1.13, "Zr2": 1.08, "In1": -0.5, "In2": -0.59, "In3": -0.61}, "mean_basin_volumes_Å3": {"Zr": 17.4, "Zn": 18.1, "In": 24.7}}, "ground_state": {"method": "r²SCAN", "program": "our DFT code", "energy_above_hull_meV_per_atom": 13, "magnetic_order": "none"}, "run_times": {"this_property": ["Our DFT code, r²SCAN single point with Bader charges (11 atoms, 400 k-points): 20 s on 16 vCPUs (AMD EPYC)."]}}